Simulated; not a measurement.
{"formula": "Pt5CuSi", "space_group": "P4/mmm", "property": "orbital make-up of the electronic states", "method": {"name": "r²SCAN, with Löwdin's projections of the states", "program": "our DFT code", "known_error": "In our tests on 61 crystals, our DFT code and VASP agreed within 0.05 eV on a centre and 1 point on a share nine times in ten, but another choice of orbitals often changes a share by 10 to 60% of itself, and typically moves a centre by 0.1 eV, or by 0.3 for an early metal's d and 0.7 for a metal's p."}, "notes": ["Our DFT code projects the states on free atoms' orbitals, made orthogonal by Löwdin's method, and our own script averages over energy, so counts and shares are approximate.", "A shell's centre is the mean energy of the middle 80% of its filled states, over all its element's atoms, and its marks are the means around their 10% and 90% points. Its count includes its share of the bonds, so a formally empty shell has one too.", "Energies are from the Fermi level, and states are counted down to −12 eV, or −17 for Si 3p. A shell may have gaps between its marks, so its centre is a mean and needn't be a level. Weight in a distant band can pull a mark far out, and the centre too.", "Densities of states are of both spins, and are converged to about 5%, except beside narrow peaks and in dips. Those at the Fermi level are averaged over about 0.1 eV, so beside a steep edge they take in its tail.", "The rest of the states lies in shells that aren't named, such as most elements' outer s, or in no orbital, as between the atoms. Most metals' empty p shells aren't projected on, so their neighbours' counts and shares take in part of that weight.", "These states are calculated without spin–orbit coupling, which would split Pt 5d."], "structure": {"cell": {"a": 3.875, "c": 6.978}, "sites": [["Pt", "1a", 0, 0, 0], ["Pt", "4i", 0, 0.5, 0.2873], ["Cu", "1c", 0.5, 0.5, 0], ["Si", "1b", 0, 0, 0.5]], "relaxed_in": "r²SCAN", "starting_structure": "a calculated one from the Alexandria database"}, "values": {"filled_shells": {"Pt 5d": {"electrons_per_atom": 9.0, "centre_eV": -3.31, "lower_mark_eV": -5.9, "upper_mark_eV": -0.8}, "Cu 3d": {"electrons_per_atom": 9.7, "centre_eV": -2.22, "lower_mark_eV": -3.9, "upper_mark_eV": -0.9}, "Si 3p": {"electrons_per_atom": 2.7, "centre_eV": -5.25, "lower_mark_eV": -7.6, "upper_mark_eV": -1.5}}, "states_at_the_fermi_level_per_eV_per_atom": 0.73, "mean_states_per_eV_per_atom_in_ranges_from_the_fermi_level": {"−1.5 to 0 eV": 1.26, "−0.3 to 0 eV": 0.89, "0 to 0.3 eV": 0.61, "0 to 1.5 eV": 0.3}, "shares_at_the_fermi_level_percent": {"Pt 5d": 70, "Cu 3d": 8, "Si 3p": 6, "the rest": 15}, "states_at_the_fermi_level_per_eV_per_atom_of_its_element": {"Pt 5d": 0.72, "Cu 3d": 0.41, "Si 3p": 0.33}}, "ground_state": {"method": "r²SCAN", "program": "our DFT code", "energy_above_hull_meV_per_atom": 52, "magnetic_order": "none"}, "notes_on_the_results": {"notes": ["Within 1.5 eV of the Fermi level the density of states, per eV and atom and averaged over about 0.1 eV, is highest (1.82) at −1.20 eV. Within 1.5 eV of the Fermi level it is lowest (0.12) at +1.15 eV."]}, "run_times": {"this_property": ["Our DFT code, r²SCAN single point with density of states (7 atoms, 405 k-points, 2,890-point k-mesh for the density of states): 49 s on 4 vCPUs (Intel Xeon)."]}}